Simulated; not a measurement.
{"formula": "YRh2", "space_group": "Fd-3m", "property": "relaxed structure and ground state", "method": {"name": "vdW-DF-cx", "program": "VASP 6.6.1", "in_general": "The crystal is relaxed with density functional theory in VASP, a plane-wave PAW code, using vdW-DF-cx, a nonlocal van der Waals functional, with spin. DFT starts from a learned potential's guess (PET-MAD or PET-OMat) where that lies near the starting structure, and from the starting structure too where the guess goes far. A few collinear magnetic orders are tried wherever a moment survives, and the relaxation keeps the starting symmetry unless such an order lowers it. All this is at 0 K, for perfectly ordered crystals, without zero-point energy, spin–orbit coupling or a Hubbard U. VASP gives the energies, forces and stresses, and our own optimiser moves the atoms and the cell, with the stress corrected for the finite cutoff."}, "structure": {"origin_choice": 2, "cell": {"a": 7.453}, "sites": [["Y", "8a", 0.125, 0.125, 0.125], ["Rh", "16d", 0.5, 0.5, 0.5]], "relaxed_in": "vdW-DF-cx", "starting_structure": "a measured one from the Crystallography Open Database", "before_relaxation": {"space_group": "Fd-3m", "origin_choice": 2, "cell": {"a": 7.488}, "sites": [["Y", "8a", 0.125, 0.125, 0.125], ["Rh", "16d", 0.5, 0.5, 0.5]]}}, "values": {"volume_Å3_per_atom": 17.25, "density_g_per_cm3": 9.46, "formation_energy_eV_per_atom": -0.74, "band_gap_eV": 0.0, "magnetic_order": "none"}, "measured": ["Measured at an unlisted temperature: a = 7.488 Å (Transactions of the American Society for Metals 53, 479, 1961; COD 1537870). The relaxed volume is 1.4% smaller."], "notes_on_the_results": {"notes": ["Relaxed YRh₂: space group Fd-3m, 6 atoms in the primitive cell, 17.25 Å³ per atom, 9.46 g/cm³", "Neighbours: Y has 12 Rh at 3.09 Å and 4 Y at 3.23 Å. Rh has 6 Rh at 2.64 Å and 6 Y at 3.09 Å [icosahedron].", "Formation energy: −0.740 eV per atom, from hcp Y (space group P6_3/mmc) and fcc Rh (space group Fm-3m).", "Magnetism: no moments. No lower state came from starting with parallel spins.", "Band gap (vdW-DF-cx): none, so it is a metal. The density of states at the Fermi level, averaged over about 0.1 eV, is 0.49 per eV per atom."]}, "run_times": {"this_calculation": ["VASP, vdW-DF-cx single point, 4 runs (6 atoms): from 41 s (4×4×4 k-mesh, spin-polarised, light settings) to 55 s (6×6×6 k-mesh, spin-polarised, light settings) on 16 vCPUs, summing to 3.2 min.", "The learned potential PET-OMat, finite-difference Hessian to precondition DFT's relaxation (6 atoms): 12 s on 4 vCPUs (AMD EPYC).", "VASP, vdW-DF-cx relaxation (6 atoms, 6×6×6 k-mesh, 3 steps): 2.8 min on 16 vCPUs (Intel Xeon).", "VASP, vdW-DF-cx single point with band energies (6 atoms, 432 k-points, bands at 45 k-points): 69 s on 16 vCPUs (AMD EPYC).", "Together these used 1.9 vCPU-hours."]}}